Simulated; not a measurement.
{"formula": "Sc5PdIn4", "space_group": "P4/mmm", "property": "optical response and colour of a metal", "method": {"name": "r²SCAN", "program": "dft", "known_error": "In our tests on 21 metals, its reflectance near 633 nm missed the measured one by 4 percentage points in the median, but by 19 to 28 in copper, TiN and AuAl₂, and in an earlier test by 38 in VN."}, "notes": ["The spectrum is that of independent particles, without local fields or spin–orbit coupling. The free electrons' damping isn't calculated, but taken as 0.1 eV. The transitions between bands are smeared by 0.1 eV, and their lifetimes, which would smooth peaks and dips, are left out.", "A reflectance is a flat surface's at normal incidence, and the colour is that of its mirror reflection in daylight. They and ε are means over polarisations. The film is free-standing and has that mean ε, and the sunlight is AM1.5G. The sphere is far smaller than the wavelength, and a value for a range is a mean over photon energy.", "These are the figures of the magnetic order that is given, and can change much with that order. The plasma energy and colour can be far off if the moments are false.", "The lowest plasmon is taken as the first energy at which ε₁ rises through zero with an ε₂ under 2, or under 5 if that zero is sharp. The strongest peak of energy loss can lie far higher. Over 8 eV ε₁ often grazes zero, so the plasmon can be many eV wide, and another zero could have counted. Its energy hasn't been tested against measurement.", "The remaining notes are on the crystal's structure and ground state.", "r²SCAN can give a metal moments that are too large, or that the real one lacks, and can choose the wrong order."], "caution": "The crystal's structure or ground state is in some doubt; see the notes after the results.", "structure": {"cell": {"a": 3.242, "c": 20.45}, "sites": [["Sc", "1a", 0, 0, 0], ["Sc", "2g", 0, 0, 0.2102], ["Sc", "2g", 0, 0, 0.4191], ["Pd", "1d", 0.5, 0.5, 0.5], ["In", "2h", 0.5, 0.5, 0.1051], ["In", "2h", 0.5, 0.5, 0.3142]], "relaxed_in": "r²SCAN", "starting_structure": "a calculated one from the Alexandria database"}, "values": {"unscreened_plasma_energy_of_free_electrons_eV": 3.9, "least_unscreened_plasma_energy_over_polarisations_eV": 3.55, "polarisation_of_plasmon_and_onset": "across c", "lowest_plasmon_eV": 12.66, "interband_onset_eV": null, "reflectance_percent": {"450 nm": 49, "550 nm": 48, "633 nm": 46, "650 nm": 47}, "permittivity_at_633_nm": {"ε1": 2.8, "ε2": 15}, "interband_ε2": {"0.5 eV": 43, "0.75 eV": 32, "1 eV": 26, "1.25 eV": 21, "1.5 eV": 16, "2 eV": 15, "3 eV": 12, "5 eV": 11}, "colour_CIELAB": {"L*": 74, "a*": -1, "b*": -1, "C*": 2}, "sunlight_absorbed_by_an_opaque_piece_percent": 46, "daylight_through_a_10_nm_film_percent": 28, "width_of_hyperbolic_range_eV": 0.0, "absorption_of_a_small_sphere_in_water_um2_per_um3": {"400 to 700 nm": 17, "700 to 1350 nm": 7.3}, "mean_interband_ε2_from_800_to_2500_nm": 27}, "ground_state": {"method": "r²SCAN", "program": "dft", "energy_above_hull_meV_per_atom": 31, "magnetic_order": "ferrimagnetic", "kind_of_order_is_decided_in_this_method": false}, "notes_on_the_results": {"notes": ["The free electrons' plasma energy is 3.90 eV (4.1 across c and 3.6 along c). The plasmon is given for light polarised across c, where the crystal conducts best. That polarisation's ε₁ first rises through zero at 1.54 eV, but with an ε₂ of 17 that is too damped to count as a plasmon. The lowest zero that is sharp, or has little loss, is the plasmon at 12.66 eV.", "Up to 8 eV, the mean ε₂ of the transitions between bands has a local peak of 14 at 4.5 eV. For light polarised across c, the ε₂ of the transitions between bands is already over 1 at 0.3 eV, the lowest energy that is looked at, so no onset is given. A clear window, in which it stays under 1 just above the plasmon, is looked for only where the plasmon lies under 5 eV.", "Between 0.5 and 5 eV, a small sphere of it in water absorbs with its most prominent peak at 3.76 eV, where its cross-section for each volume is 33 μm² per μm³ and ε is 0.79 + 9.5i for the polarisation that absorbs most. By 5 eV that cross-section has risen further, to 44. The sphere's plasmon needs ε₁ near −3.5 and a small ε₂.", "From 4.48 eV to 5.25 eV, ε₁ is negative for one polarisation and positive for another, and that is the widest of several such stretches. But to count as hyperbolic it has to be larger in size than ε₂ in both, and no such range is 0.05 eV wide. Within that stretch it comes nearest at 4.64 eV, where ε is −3.5 + 15i across c and 2.3 + 10i along c.", "The remaining notes are on the crystal's structure and ground state.", "The magnetic order is undecided, since the lowest states are too close to rank with confidence."]}, "run_times": {"this_property": ["r²SCAN single point with independent-particle optics (10 atoms, 484 k-points, 242-point k-mesh for the optics, 157 bands, k·p interpolation between the k-points, spin-polarised): 71 s on 16 vCPUs (AMD EPYC)."]}}